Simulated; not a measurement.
{"formula": "K3ScSi2O7", "space_group": "P6_3/mmc", "property": "dielectric response", "method": {"name": "r²SCAN perturbation theory, at 0 K", "program": "dft", "known_error": "In our tests against measurements, in r²SCAN, electronic permittivities under 5, in transition metals' compounds, were typically 10% off (4 crystals), and static ones under 20 were 4% off (85, mostly measured at room temperature)."}, "notes": ["The indices and the reflectance, at normal incidence, hold well below the gap and above the vibrations, and the polarisability is by Clausius and Mossotti's relation. A single permittivity is a mean over directions, and the single index and the reflectance follow from the mean electronic permittivity. The principal indices are listed lowest first, and the birefringence is their spread.", "Tensors have x along a and y in the plane of a and b, and a Born tensor is that of the atom at its site's listed position, with a row for each direction of the field. An element's sites are numbered in the structure's order.", "The listed frequencies are harmonic, at Γ and transverse, with each degenerate set given once. Stability away from Γ wasn't calculated.", "The remaining notes are on the crystal's structure and ground state.", "The gap in r²SCAN is typically 20 to 30% too narrow, by our tests."], "caution": "Some of these results are doubtful; see the notes after them.", "structure": {"cell": {"a": 5.617, "c": 13.713}, "sites": [["K", "2b", 0, 0, 0.25], ["K", "4f", "1/3", "2/3", 0.5914], ["Sc", "2a", 0, 0, 0], ["Si", "4f", "1/3", "2/3", 0.1292], ["O", "2c", "1/3", "2/3", 0.25], ["O", "12k", 0.175, 0.35, 0.0922]], "relaxed_in": "r²SCAN", "starting_structure": "a measured one from the Crystallography Open Database"}, "values": {"static_permittivity": 8.52, "electronic_permittivity": 2.76, "ionic_permittivity": 5.76, "refractive_index": 1.66, "principal_refractive_indices": [1.647, 1.668, 1.668], "birefringence": 0.021, "reflectance_below_the_gap": 0.062, "electronic_polarisability_Å3_per_formula_unit": 16.5, "static_permittivity_tensor": [[9.08, 0, 0], [0, 9.08, 0], [0, 0, 7.42]], "electronic_permittivity_tensor": [[2.78, 0, 0], [0, 2.78, 0], [0, 0, 2.71]], "born_charges_e": [{"site": "K1", "mean": 1.18, "tensor": [[1.02, 0, 0], [0, 1.02, 0], [0, 0, 1.5]]}, {"site": "K2", "mean": 1.13, "tensor": [[1.24, 0, 0], [0, 1.24, 0], [0, 0, 0.92]]}, {"site": "Sc", "mean": 3.98, "tensor": [[4.18, 0, 0], [0, 4.18, 0], [0, 0, 3.58]]}, {"site": "Si", "mean": 3.36, "tensor": [[3.25, 0, 0], [0, 3.25, 0], [0, 0, 3.58]]}, {"site": "O1", "mean": -2.07, "tensor": [[-1.21, 0, 0], [0, -1.21, 0], [0, 0, -3.8]]}, {"site": "O2", "mean": -2.01, "tensor": [[-1.45, 0, 0], [0, -2.87, -0.7], [0, -0.61, -1.71]]}], "infrared_active_frequencies_cm-1": [102, 140, 158, 188, 194, 294, 347, 358, 458, 516, 872, 920, 1033], "permittivity_that_each_adds": [0.71, 0.08, 0.69, 0.56, 0.58, 1.58, 0.46, 0.19, 0.25, 0.02, 0.14, 0.45, 0.06], "other_optical_frequencies_cm-1": [22, 72, 113, 124, 133, 135, 138, 143, 144, 146, 184, 185, 186, 196, 197, 197, 233, 260, 284, 327, 349, 381, 386, 456, 488, 492, 509, 518, 638, 644, 918, 919, 919, 943, 962, 974, 1090], "highest_polar_longitudinal_frequency_cm-1": 1091}, "ground_state": {"method": "r²SCAN", "program": "dft", "energy_above_hull_meV_per_atom": 0, "magnetic_order": "none"}, "notes_on_the_results": {"notes": ["Of the 5.76 that the ions add to the mean permittivity, 1.58 comes from the vibration at 294 cm⁻¹ (kinetic energy 68% Sc and 29% O), 0.71 from that at 102 cm⁻¹ (65% K and 32% O) and 0.69 from that at 158 cm⁻¹ (53% O and 43% K). The polar vibrations' mean frequency, weighted by what each adds and taken over inverse squares, is 191 cm⁻¹.", "The lowest optical vibration's kinetic energy is 57% O and 41% K, and the highest one's 77% O and 22% Si.", "The lowest vibration at Γ, at 22 cm⁻¹, is too near zero to tell whether the crystal would distort.", "The structure's symmetry forbids piezoelectricity."]}, "run_times": {"this_property": ["r²SCAN DFPT Γ-point phonons, permittivity and Born charges with their ground state (26 atoms, 32 k-points, further k-points of its own for the field's response): 53 s on 16 vCPUs (AMD EPYC)."]}}